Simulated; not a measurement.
{"formula": "InS", "space_group": "R3m", "property": "infrared spectrum", "method": {"name": "r²SCAN, from the harmonic vibrations at Γ and the Born charges", "program": "dft", "known_error": "In our tests of r²SCAN on 200 measured infrared and Raman lines of 41 crystals, half of the frequencies were within 1.6% and nine in ten within 7%, soft ones worst, but no intensity was compared with a measurement."}, "notes": ["By symmetry, the optical modes are 3A1 + 3E, seen in both Raman and infrared spectra.", "Only a few kinds of bond are examined in naming a mode's motion, so it may also stretch others.", "The lines are at their harmonic, transverse frequencies. Stability away from Γ wasn't calculated. Intensities are areas, averaged over directions and for a mole of the formula as it's written. A relative one has the largest as 100. Brackets give the direction of the field that is absorbed. Only the main shares of the kinetic energy are given."], "caution": "The crystal's structure or ground state is in some doubt; see the notes after the results.", "values": {"infrared_active_lines": 6, "strongest_line_cm-1": 127, "its_intensity_km_per_mol": 486, "total_intensity_km_per_mol": 1199, "highest_polar_longitudinal_frequency_cm-1": 283, "lines": [{"frequency_cm-1": 48, "symmetry": "E (⊥ c)", "relative_intensity": 4, "raman_active": true, "kinetic_energy": "In 90%"}, {"frequency_cm-1": 83, "symmetry": "A1 (∥ c)", "relative_intensity": 30, "raman_active": true, "kinetic_energy": "In 68%, S 32%"}, {"frequency_cm-1": 127, "symmetry": "E (⊥ c)", "relative_intensity": 100, "raman_active": true, "kinetic_energy": "S 88%", "motion": "stretches In–S"}, {"frequency_cm-1": 210, "symmetry": "A1 (∥ c)", "relative_intensity": 49, "raman_active": true, "kinetic_energy": "S 53%, In 47%", "motion": "stretches In–S"}, {"frequency_cm-1": 213, "symmetry": "E (⊥ c)", "relative_intensity": 61, "raman_active": true, "kinetic_energy": "S 80%, In 20%"}, {"frequency_cm-1": 271, "symmetry": "A1 (∥ c)", "relative_intensity": 3, "raman_active": true, "kinetic_energy": "S 93%"}]}, "structure": {"cell": {"a": 3.824, "c": 22.914}, "sites": [["In", "3a", 0, 0, 0], ["In", "3a", 0, 0, 0.1778], ["S", "3a", 0, 0, 0.3916], ["S", "3a", 0, 0, 0.5964]], "relaxed_in": "r²SCAN", "starting_structure": "a calculated one from the Alexandria database"}, "ground_state": {"method": "r²SCAN", "program": "dft", "energy_above_hull_meV_per_atom": 98, "magnetic_order": "none"}, "notes_on_the_results": {"notes": ["The Born charges, as means over directions and each element's atoms, are 3.15 for In and −3.15 for S. A line's dipole needn't follow from the mean Born charges, since their principal values run from 1.99 to 4.26 for In and from −3.68 to −2.58 for S.", "The remaining notes are on the crystal's structure and ground state.", "The crystal lies 98 meV per atom above another structure of this formula, one built by analogy with a form of InSe, in space group P6_3/mmc.", "Another structure of this formula, a measured one (COD 1540925) in space group Pnnm, lies 94 meV per atom below the crystal.", "At its size, the gap in r²SCAN is typically 20 to 40% too narrow, by our tests, and can be under half the real one."]}, "run_times": {"this_property": ["r²SCAN DFPT Γ-point phonons, permittivity and Born charges with their ground state (4 atoms, 256 k-points, further k-points of its own for the field's response): 12 s on 16 vCPUs (AMD EPYC)."]}}